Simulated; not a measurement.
{"material": "amorphous SiO₂/largely crystalline HfO₂ with an oxide layer of 75% Sc and 25% V", "family": "dipole layers between amorphous silica and largely crystalline hafnia", "design": {"dopant": "V", "codopant": "Sc", "share": 75}, "added_cations_1e14_per_cm2": {"Sc": 5.44, "V": 1.81}, "method": "Learned potentials made this structure. NEP89 quenched the two films, and PET-MAD relaxed them, and then, with every mass set to 25 u, melted the middle of the stack at 5000 K, held it at 3200 K for 4.5 ps, cooled it to 1400 K in 9 ps and then to 100 K, and relaxed it. r²SCAN at 500 eV (PAW, Γ point, dipole correction) then relaxed it for up to 12 steps, towards 0.12 eV/Å. Atoms tagged 0 stayed where the potentials put them, and those tagged 2 moved as one body. The undoped stacks' and crystalline oxides' values were calculated beforehand in the DFT code, with the same PAW files. A threshold shift is the vacuum step of a blank, which is the same stack with a layer of HfO₂, less this stack's.", "check_against_measurements": "This method missed its check: for six elements, differences between mean shifts were 0.32 V off, where 0.25 was allowed and predicting no change gives 0.44. That supports a large change's direction, and not its size. The other quantities are unchecked. Measured with Sc alone, in other stacks: −0.05 V for a whole film of its oxide, with fixed charge taken out (Adachi et al., ECS Transactions 11(4), 157, 2007). No measured shift was compared for V.", "limits": "There is no silicon channel, gate metal or fixed charge, and the layer was put at the interface by hand. The potentials have no explicit long-range electrostatics. PET-MAD's energies favour large dipoles more than r²SCAN's do, so it probably exaggerates differences between layers. The slab's free faces can set its gap. The melt's height is fixed by an assumed volume for each oxide, which the added thickness mostly repeats.", "note": "This is one small glass. Its step scatters from glass to glass by 0.6 to 1.2 V, depending on the layer, so only the mean of many is a prediction. A state's shares are as the DFT code divides it among the atoms, and another division would give other shares.", "zero_of_the_shifts": "The blank only adds HfO₂ to HfO₂, which should shift nothing, yet its vacuum step lies 0.26 ± 0.05 V from that of the stack with no layer, for an unknown cause. So the zero of these shifts is unsure by about that much, and those from the blank were mostly more negative than the measured ones. This layer's mean shift is negative from the blank and positive from the stack with no layer, so the calculation doesn't show which way it moves a threshold.", "threshold_shift_of_all_cells_V": {"mean": -0.195, "standard_error": 0.083, "cells": 126, "mean_from_the_stack_with_no_layer": 0.074}, "r2SCAN": {"vacuum_step_hafnia_less_silica_eV": -1.291, "slab_gap_eV": 2.319, "highest_filled_state_shares": {"Si": 0.0, "O": 0.95, "Hf": 0.05, "Sc": 0.0, "V": 0.0}, "lowest_empty_state_shares": {"Si": 0.01, "O": 0.28, "Hf": 0.0, "Sc": 0.03, "V": 0.68}, "threshold_shift_V": -0.128, "largest_force_left_eV_per_angstrom": 0.103, "dopants": {"Sc": {"effective_coordination_number": 4.63, "oxygen_bond_angstrom": 2.054, "share_of_its_oxygens_on_Si": 0.19, "share_of_its_oxygens_on_Hf": 0.76}, "V": {"effective_coordination_number": 3.65, "oxygen_bond_angstrom": 1.723, "share_of_its_oxygens_on_Si": 0.38, "share_of_its_oxygens_on_Hf": 0.38}}, "Si_O_Si_bridges": 43, "oxygens_on_one_Si": 10, "O_O_bonds": 0}, "structure_from_the_learned_potentials": {"cell_angstrom": [10.5, 10.5, 29.0], "elements": "Si O O Si Si Si Si O O Si Si O Si O O O O O O Si O O Si O O O O Si O Si O Si O O O O O O Si O O O Si O Si O Si Si O Si O Si Si O O Si O O O O O O O Si O Si O O O O O O O O O Hf Hf Hf O O O Hf O Hf O Hf O Hf Hf Hf O O O Hf O O Hf Hf O O Hf Hf O O O Hf O O Hf O O Hf O O O O O Hf Hf O O Hf O O Hf O O Hf Hf O O O O O O O O O O O Hf O O O O Sc O Sc O O O O Sc O V V O Sc O Sc Sc O O O O O", "tags": "0001100000110101011101100110010111110111010011111000110111100100101010101212122222122221221121121121212111221112112121221122122221112112112111221111111111111111111111", "positions_angstrom": [[0.76, 0.581, 5.847], [4.452, 4.374, 8.013], [8.65, 3.185, 6.736], [4.43, 3.576, 11.98], [9.693, 4.772, 10.494], [4.683, 7.5, 6.546], [5.706, 1.906, 5.939], [0.191, 9.733, 6.554], [2.17, 0.05, 5.194], [8.631, 1.666, 6.147], [6.092, 7.272, 10.457], [4.489, 7.443, 10.286], [9.533, 9.768, 7.696], [1.282, 4.885, 14.248], [4.379, 6.017, 5.934], [0.014, 3.547, 11.164], [1.183, 1.844, 6.772], [3.532, 9.971, 11.763], [8.293, 4.794, 11.303], [8.788, 2.532, 14.789], [5.341, 3.475, 5.675], [5.9, 10.14, 9.054], [7.039, 5.052, 12.299], [3.704, 10.429, 7.449], [3.813, 7.754, 7.902], [5.932, 0.61, 11.461], [10.47, 6.19, 10.634], [9.352, 4.511, 7.34], [2.787, 3.875, 6.036], [0.014, 2.286, 12.146], [4.206, 8.718, 5.556], [5.991, 3.114, 15.54], [10.346, 10.025, 9.059], [7.177, 2.588, 14.553], [5.032, 10.354, 18.056], [8.27, 0.074, 10.453], [7.197, 1.58, 5.397], [6.715, 8.632, 11.035], [3.269, 4.3, 9.113], [6.175, 6.234, 11.655], [8.646, 0.603, 7.389], [3.995, 3.891, 10.47], [1.56, 3.396, 6.984], [2.054, 3.38, 8.529], [3.202, 7.29, 9.322], [2.475, 5.231, 16.998], [0.776, 7.554, 11.023], [4.313, 0.78, 11.344], [1.873, 8.037, 9.894], [7.62, 7.162, 7.695], [9.89, 1.242, 5.154], [4.726, 0.668, 8.48], [6.726, 10.131, 10.465], [4.031, 2.044, 12.307], [8.622, 8.436, 7.692], [9.83, 10.17, 10.576], [6.998, 6.826, 9.171], [3.97, 1.216, 9.785], [5.997, 3.797, 12.25], [9.582, 4.357, 8.936], [0.354, 4.46, 6.704], [10.164, 8.735, 11.246], [4.675, 0.869, 5.22], [4.265, 4.461, 6.388], [0.047, 0.874, 11.381], [3.661, 10.243, 5.824], [2.654, 5.774, 9.27], [8.454, 5.859, 7.111], [7.752, 6.352, 17.582], [5.608, 1.663, 7.556], [9.31, 1.276, 15.753], [6.298, 7.531, 6.808], [2.413, 5.134, 19.83], [6.636, 1.545, 23.844], [10.21, 8.517, 20.045], [5.198, 1.544, 22.318], [6.098, 1.55, 18.569], [10.453, 5.039, 22.314], [6.31, 10.292, 22.031], [9.081, 5.038, 23.782], [3.784, 6.799, 21.839], [10.448, 1.543, 22.315], [7.66, 1.363, 19.923], [5.195, 8.545, 22.324], [3.782, 10.297, 21.836], [7.783, 10.292, 23.416], [9.042, 3.283, 21.831], [3.686, 6.797, 19.783], [7.786, 6.791, 23.416], [7.786, 3.288, 23.414], [7.306, 9.969, 15.249], [3.403, 4.435, 12.911], [3.824, 8.549, 23.796], [0.969, 4.932, 18.446], [7.371, 3.184, 18.313], [9.036, 6.793, 21.832], [5.919, 8.572, 18.371], [8.738, 10.144, 19.761], [1.384, 8.544, 23.843], [10.214, 5.003, 20.163], [2.533, 6.793, 23.421], [8.825, 3.242, 19.735], [6.319, 3.292, 22.023], [10.265, 1.623, 20.151], [9.238, 3.911, 15.489], [3.68, 3.424, 19.819], [1.069, 3.291, 22.023], [6.642, 5.04, 23.844], [0.75, 8.688, 17.926], [3.195, 7.193, 14.533], [2.067, 2.491, 15.412], [2.535, 3.291, 23.417], [5.808, 1.758, 16.473], [10.425, 6.658, 18.152], [1.062, 6.793, 22.03], [1.314, 9.312, 14.099], [1.06, 10.294, 22.03], [8.946, 6.734, 19.587], [2.531, 10.294, 23.42], [9.076, 8.543, 23.786], [4.985, 8.347, 20.128], [8.275, 5.621, 15.576], [3.826, 1.544, 23.792], [3.791, 3.29, 21.835], [6.37, 4.99, 18.35], [6.311, 6.794, 22.033], [1.389, 5.041, 23.843], [10.447, 8.544, 22.316], [5.202, 5.041, 22.319], [6.488, 4.51, 16.256], [2.473, 7.899, 18.68], [9.555, 8.937, 16.328], [9.032, 10.294, 21.829], [4.991, 5.02, 20.173], [4.894, 1.799, 20.147], [6.636, 8.542, 23.846], [2.245, 2.849, 18.471], [7.471, 10.256, 17.846], [1.384, 1.547, 23.845], [7.714, 5.112, 19.883], [1.043, 7.245, 14.439], [10.174, 3.37, 18.147], [3.83, 5.042, 23.788], [9.076, 1.538, 23.789], [7.43, 5.443, 13.8], [5.312, 10.28, 15.914], [4.931, 6.591, 18.153], [3.465, 7.155, 16.492], [1.446, 2.439, 12.924], [1.547, 7.836, 16.309], [4.806, 3.468, 18.123], [4.48, 3.447, 15.07], [1.894, 0.344, 15.269], [7.661, 8.377, 19.539], [2.233, 3.61, 13.938], [8.529, 10.23, 16.352], [9.978, 10.404, 18.256], [0.643, 1.569, 18.299], [5.181, 8.371, 16.443], [3.304, 3.464, 16.716], [3.121, 8.853, 13.289], [9.392, 2.31, 13.3], [9.716, 6.718, 14.86], [1.576, 7.355, 12.414], [3.721, 10.282, 14.743], [1.662, 0.028, 17.188]]}, "structure_after_r2SCAN": {"cell_angstrom": [10.5, 10.5, 29.0], "elements": "Si O O Si Si Si Si O O Si Si O Si O O O O O O Si O O Si O O O O Si O Si O Si O O O O O O Si O O O Si O Si O Si Si O Si O Si Si O O Si O O O O O O O Si O Si O O O O O O O O O Hf Hf Hf O O O Hf O Hf O Hf O Hf Hf Hf O O O Hf O O Hf Hf O O Hf Hf O O O Hf O O Hf O O Hf O O O O O Hf Hf O O Hf O O Hf O O Hf Hf O O O O O O O O O O O Hf O O O O Sc O Sc O O O O Sc O V V O Sc O Sc Sc O O O O O", "tags": "0001100000110101011101100110010111110111010011111000110111100100101010101212122222122221221121121121212111221112112121221122122221112112112111221111111111111111111111", "positions_angstrom": [[0.76, 0.581, 5.847], [4.452, 4.374, 8.013], [8.65, 3.185, 6.736], [4.439, 3.533, 11.962], [9.72, 4.77, 10.497], [4.683, 7.5, 6.546], [5.706, 1.906, 5.939], [0.191, 9.733, 6.554], [2.17, 0.05, 5.194], [8.631, 1.666, 6.147], [6.126, 7.255, 10.468], [4.522, 7.4, 10.284], [9.533, 9.768, 7.696], [1.487, 4.761, 14.478], [4.379, 6.017, 5.934], [0.072, 3.591, 11.22], [1.183, 1.844, 6.772], [3.559, 9.915, 11.817], [8.314, 4.76, 11.296], [8.774, 2.384, 14.772], [5.341, 3.475, 5.675], [5.922, 10.154, 9.05], [7.061, 5.006, 12.29], [3.704, 10.429, 7.449], [3.813, 7.754, 7.902], [5.937, 0.587, 11.464], [10.452, 6.218, 10.613], [9.352, 4.511, 7.34], [2.787, 3.875, 6.036], [0.062, 2.298, 12.172], [4.206, 8.718, 5.556], [5.973, 2.976, 15.543], [10.348, 10.015, 9.058], [7.152, 2.417, 14.567], [5.12, 10.202, 18.139], [8.294, 0.07, 10.48], [7.197, 1.58, 5.397], [6.738, 8.627, 11.022], [3.269, 4.295, 9.112], [6.235, 6.239, 11.686], [8.646, 0.603, 7.389], [3.988, 3.856, 10.461], [1.56, 3.396, 6.984], [2.054, 3.38, 8.529], [3.223, 7.28, 9.331], [2.572, 5.06, 17.116], [0.793, 7.549, 11.048], [4.315, 0.726, 11.36], [1.913, 8.03, 9.939], [7.62, 7.162, 7.695], [9.89, 1.242, 5.154], [4.726, 0.668, 8.48], [6.749, 10.13, 10.463], [4.034, 2.005, 12.307], [8.622, 8.436, 7.692], [9.865, 10.19, 10.583], [7.015, 6.81, 9.171], [3.959, 1.163, 9.801], [6.01, 3.76, 12.2], [9.582, 4.357, 8.936], [0.354, 4.46, 6.704], [10.227, 8.771, 11.279], [4.675, 0.869, 5.22], [4.265, 4.461, 6.388], [0.093, 0.919, 11.34], [3.661, 10.243, 5.824], [2.662, 5.77, 9.274], [8.454, 5.859, 7.111], [7.818, 6.18, 17.605], [5.608, 1.663, 7.556], [9.302, 1.109, 15.708], [6.298, 7.531, 6.808], [2.507, 4.978, 19.922], [6.731, 1.38, 23.926], [10.291, 8.359, 20.128], [5.293, 1.379, 22.4], [6.181, 1.41, 18.623], [10.549, 4.874, 22.396], [6.405, 10.128, 22.113], [9.176, 4.873, 23.864], [3.88, 6.634, 21.921], [10.543, 1.378, 22.397], [7.741, 1.214, 19.998], [5.291, 8.38, 22.406], [3.878, 10.132, 21.918], [7.878, 10.127, 23.498], [9.138, 3.119, 21.913], [3.782, 6.634, 19.858], [7.881, 6.627, 23.498], [7.882, 3.124, 23.496], [7.302, 9.777, 15.342], [3.436, 4.377, 12.923], [3.92, 8.384, 23.878], [1.058, 4.759, 18.547], [7.466, 3.027, 18.358], [9.131, 6.629, 21.914], [5.987, 8.421, 18.438], [8.837, 10.003, 19.83], [1.479, 8.379, 23.925], [10.304, 4.83, 20.249], [2.628, 6.629, 23.503], [8.907, 3.075, 19.803], [6.414, 3.127, 22.105], [10.351, 1.435, 20.237], [9.224, 3.743, 15.514], [3.788, 3.279, 19.907], [1.165, 3.126, 22.105], [6.737, 4.875, 23.926], [0.841, 8.517, 17.999], [3.236, 7.092, 14.584], [2.166, 2.302, 15.497], [2.63, 3.127, 23.499], [5.736, 1.646, 16.508], [10.511, 6.483, 18.25], [1.158, 6.629, 22.112], [1.344, 9.174, 14.183], [1.156, 10.13, 22.112], [9.033, 6.579, 19.67], [2.626, 10.13, 23.502], [9.172, 8.379, 23.869], [5.081, 8.183, 20.203], [8.297, 5.468, 15.588], [3.921, 1.379, 23.874], [3.887, 3.125, 21.917], [6.457, 4.836, 18.392], [6.406, 6.63, 22.115], [1.485, 4.876, 23.925], [10.542, 8.38, 22.398], [5.298, 4.876, 22.402], [6.507, 4.341, 16.284], [2.559, 7.742, 18.75], [9.579, 8.775, 16.394], [9.128, 10.13, 21.911], [5.092, 4.868, 20.258], [5.002, 1.652, 20.216], [6.732, 8.378, 23.928], [2.343, 2.682, 18.573], [7.568, 10.168, 17.912], [1.479, 1.382, 23.927], [7.808, 4.953, 19.93], [1.091, 7.11, 14.488], [10.274, 3.183, 18.238], [3.925, 4.878, 23.87], [9.172, 1.374, 23.871], [7.444, 5.324, 13.812], [5.317, 10.122, 15.98], [5.012, 6.434, 18.227], [3.504, 6.985, 16.549], [1.458, 2.401, 13.018], [1.569, 7.64, 16.381], [4.888, 3.336, 18.204], [4.46, 3.365, 15.068], [1.933, 0.206, 15.338], [7.758, 8.227, 19.566], [2.386, 3.484, 14.043], [8.565, 10.075, 16.387], [10.069, 10.243, 18.318], [0.757, 1.383, 18.408], [5.199, 8.226, 16.528], [3.368, 3.278, 16.818], [3.14, 8.746, 13.328], [9.381, 2.248, 13.274], [9.783, 6.511, 14.9], [1.571, 7.277, 12.444], [3.749, 10.13, 14.788], [1.753, -0.146, 17.26]]}, "run_times": ["melt and quench of 2 cells with the learned potential PET-MAD, 64 runs (166 atoms): 2,687 to 6,491 s each on 4 vCPUs (AMD EPYC, Intel Xeon).", "r²SCAN relaxation, 128 runs (166 atoms): 112 to 1,077 s each on 16 vCPUs (AMD EPYC, Intel Xeon).", "HSE06 single point, 4 runs (166 atoms): 555 to 1,062 s each on 16 vCPUs (AMD EPYC, Intel Xeon)."]}